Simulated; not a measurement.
{"series": "Core levels after adsorption of HfF4 on the metals, nitrides and oxides that meet in selective deposition", "what_changes": "the surface", "about": "These values are gathered from the members' own records, and the series may have further members that aren't given here. A pair of members is compared in the methods that have both. The methods disagree on it if two put it in opposite orders, each by more than any stated margin, and it's otherwise too close to tell if one is within that margin. Signs are counted likewise. A percentage is null where the mean size is within the margin. Agreement between methods doesn't show that they're right.", "quantities": [{"quantity": "Hf 4f7/2 binding energy from the Fermi level, in eV", "methods_and_checks": ["Plane-wave PAW DFT in VASP 6.6.1, as the difference of total energies with and without a core hole, corrected on a surface for the hole's periodic images. Each functional takes the same structure, which r²SCAN+rVV10 in our DFT code relaxed, mostly from a learned potential's proposal. Each element's binding energies are tied to one measured line, so the functionals' agreement on their size shows little, and it's their changes between members that test them. The runs have a frozen core, and on our test molecules r²SCAN's 2p shifts of Al, Si, P and S were on average 6 to 7% larger than all-electron PySCF's, by up to 0.6 eV, and some metals' were off by as large a share or more. A small shift whose initial- and final-state parts nearly cancel can be off by a larger one. A member with unlike atoms of an element gives the sort that its note names. Unless the quantity names an element, that atom can be of another element from one member to the next, as the one that binds comes first. Outside metals each face has its own zero, its vacuum level, so a change of binding energy between faces includes that of their potentials, and spectra wouldn't show it as it stands. Members can differ in their site and coverage, and their own records have the known errors."], "members": [{"member": "bare Cu(111)", "note": "4f7/2 of Hf in HfF4, bonded to 4 F, and to 2 Cu of the surface; its sort is unchecked against measurements", "r²SCAN": 16.53, "RPBE": 16.4, "PBEsol": 16.27}, {"member": "bare Co(0001)", "note": "4f7/2 of Hf in HfF4, bonded to 4 F, and to 2 Co of the surface; its sort is unchecked against measurements", "r²SCAN": 16.37, "RPBE": 16.23, "PBEsol": 16.1}, {"member": "bare Ru(0001)", "note": "4f7/2 of Hf in HfF4, bonded to 4 F, and to Ru of the surface; its sort is unchecked against measurements", "r²SCAN": 15.79, "RPBE": 15.67, "PBEsol": 15.57}, {"member": "Ru(0001), with a quarter layer of O in hcp hollows (2×2)", "note": "4f7/2 of Hf in HfF4, bonded to 4 F, and to O of the surface; its sort is unchecked against measurements", "r²SCAN": 16.51, "RPBE": 16.32, "PBEsol": 16.17}, {"member": "bare Mo(110)", "note": "4f7/2 of Hf in HfF4, bonded to 4 F, and to Mo of the surface; its sort is unchecked against measurements", "r²SCAN": 15.79, "RPBE": 15.68, "PBEsol": 15.6}, {"member": "Mo(110), with half a layer of O in threefold hollows (2×1)", "note": "4f7/2 of Hf in HfF4, bonded to 4 F, and to 2 O of the surface; its sort is unchecked against measurements", "r²SCAN": 17.1, "RPBE": 16.87, "PBEsol": 16.71}, {"member": "bare W(110)", "note": "4f7/2 of Hf in HfF4, bonded to 4 F, and to W of the surface; its sort is unchecked against measurements", "r²SCAN": 15.67, "RPBE": 15.59, "PBEsol": 15.52}, {"member": "bare TiN(100)", "note": "4f7/2 of Hf in HfF4, bonded to 4 F, and to N of the surface; its sort is unchecked against measurements", "r²SCAN": 16.56, "RPBE": 16.36, "PBEsol": 16.26}, {"member": "TiN(111), with a full layer of O in the places of the next N, and H on one O in three", "note": "4f7/2 of Hf in HfF4, bonded to 4 F, and to O of the surface; its sort is unchecked against measurements", "r²SCAN": 17.58, "RPBE": 17.33, "PBEsol": 17.2}], "agreement": {"margin": 0.1, "all methods": {"on_each_member's_sign": {"agree": 9, "disagree": 0}, "on_each_pair's_order": {"agree": 29, "disagree": 0, "too_close_to_tell": 7}}, "RPBE against r²SCAN": {"on_each_member's_sign": {"agree": 9, "disagree": 0}, "on_each_pair's_order": {"agree": 29, "disagree": 0, "too_close_to_tell": 7}, "mean_difference": -0.161, "mean_absolute_difference_as_percent_of_the_mean_size": 1.0, "mean_absolute_difference_in_changes_between_members_as_percent_of_their_mean_size": 9.5}, "PBEsol against r²SCAN": {"on_each_member's_sign": {"agree": 9, "disagree": 0}, "on_each_pair's_order": {"agree": 29, "disagree": 0, "too_close_to_tell": 7}, "mean_difference": -0.278, "mean_absolute_difference_as_percent_of_the_mean_size": 1.7, "mean_absolute_difference_in_changes_between_members_as_percent_of_their_mean_size": 13.6}}}, {"quantity": "shift from free HfF4's Hf bonded to 4 F, in eV", "methods_and_checks": ["Plane-wave PAW DFT in VASP 6.6.1, as the difference of total energies with and without a core hole, corrected on a surface for the hole's periodic images. Each functional takes the same structure, which r²SCAN+rVV10 in our DFT code relaxed, mostly from a learned potential's proposal. Each element's binding energies are tied to one measured line, so the functionals' agreement on their size shows little, and it's their changes between members that test them. The runs have a frozen core, and on our test molecules r²SCAN's 2p shifts of Al, Si, P and S were on average 6 to 7% larger than all-electron PySCF's, by up to 0.6 eV, and some metals' were off by as large a share or more. A small shift whose initial- and final-state parts nearly cancel can be off by a larger one. A member with unlike atoms of an element gives the sort that its note names. Unless the quantity names an element, that atom can be of another element from one member to the next, as the one that binds comes first. Outside metals each face has its own zero, its vacuum level, so a change of binding energy between faces includes that of their potentials, and spectra wouldn't show it as it stands. Members can differ in their site and coverage, and their own records have the known errors."], "members": [{"member": "bare Cu(111)", "note": "4f7/2 of Hf in HfF4, bonded to 4 F, and to 2 Cu of the surface; counted from free HfF4's Hf bonded to 4 F; its sort is unchecked against measurements", "r²SCAN": -3.83, "RPBE": -3.8, "PBEsol": -3.66}, {"member": "bare Co(0001)", "note": "4f7/2 of Hf in HfF4, bonded to 4 F, and to 2 Co of the surface; counted from free HfF4's Hf bonded to 4 F; its sort is unchecked against measurements", "r²SCAN": -3.82, "RPBE": -3.8, "PBEsol": -3.65}, {"member": "bare Ru(0001)", "note": "4f7/2 of Hf in HfF4, bonded to 4 F, and to Ru of the surface; counted from free HfF4's Hf bonded to 4 F; its sort is unchecked against measurements", "r²SCAN": -4.37, "RPBE": -4.27, "PBEsol": -4.11}, {"member": "Ru(0001), with a quarter layer of O in hcp hollows (2×2)", "note": "4f7/2 of Hf in HfF4, bonded to 4 F, and to O of the surface; counted from free HfF4's Hf bonded to 4 F; its sort is unchecked against measurements", "r²SCAN": -3.49, "RPBE": -3.46, "PBEsol": -3.38}, {"member": "bare Mo(110)", "note": "4f7/2 of Hf in HfF4, bonded to 4 F, and to Mo of the surface; counted from free HfF4's Hf bonded to 4 F; its sort is unchecked against measurements", "r²SCAN": -4.78, "RPBE": -4.68, "PBEsol": -4.51}, {"member": "Mo(110), with half a layer of O in threefold hollows (2×1)", "note": "4f7/2 of Hf in HfF4, bonded to 4 F, and to 2 O of the surface; counted from free HfF4's Hf bonded to 4 F; its sort is unchecked against measurements", "r²SCAN": -3.01, "RPBE": -3.03, "PBEsol": -2.99}, {"member": "bare W(110)", "note": "4f7/2 of Hf in HfF4, bonded to 4 F, and to W of the surface; counted from free HfF4's Hf bonded to 4 F; its sort is unchecked against measurements", "r²SCAN": -4.62, "RPBE": -4.54, "PBEsol": -4.42}, {"member": "bare TiN(100)", "note": "4f7/2 of Hf in HfF4, bonded to 4 F, and to N of the surface; counted from free HfF4's Hf bonded to 4 F; its sort is unchecked against measurements", "r²SCAN": -5.94, "RPBE": -5.81, "PBEsol": -5.69}, {"member": "TiN(111), with a full layer of O in the places of the next N, and H on one O in three", "note": "4f7/2 of Hf in HfF4, bonded to 4 F, and to O of the surface; counted from free HfF4's Hf bonded to 4 F; its sort is unchecked against measurements", "r²SCAN": -4.15, "RPBE": -4.12, "PBEsol": -4.09}, {"member": "β-Si₃N₄(0001) with 6.0 NH₂ and 6.0 NH per nm²", "note": "4f7/2 of Hf in HfF4, bonded to 4 F, and to N of the surface; counted from free HfF4's Hf bonded to 4 F; its own record has a doubt; its sort is unchecked against measurements. Its energy was slow to settle, probably as electrons drifted into a level that the hole pulls down, so every functional's value may include some or all of that transfer.", "r²SCAN": -3.59, "HSE06": -3.62, "PBEsol": -3.65}, {"member": "hydroxylated α-Al₂O₃(0001), with 15.3 bridging OH per nm²", "note": "4f7/2 of Hf in HfF4, bonded to 4 F, and to 3 O of the surface; counted from free HfF4's Hf bonded to 4 F; its sort is unchecked against measurements", "r²SCAN": -4.36, "HSE06": -4.43, "PBEsol": -4.4}, {"member": "hydroxylated monoclinic HfO₂(-111), with 2.3 terminal OH and 2.3 bridging OH per nm²", "note": "4f7/2 of Hf in HfF4, bonded to 4 F, and to 2 O of the surface; counted from free HfF4's Hf bonded to 4 F; its sort is unchecked against measurements", "r²SCAN": -2.9, "HSE06": -2.93, "PBEsol": -2.95}, {"member": "amorphous SiO₂ with 4.1 OH per nm²", "note": "4f7/2 of Hf in HfF4, bonded to 4 F, and to 2 O of the surface; counted from free HfF4's Hf bonded to 4 F; its sort is unchecked against measurements", "r²SCAN": -1.94, "HSE06": -1.96, "PBEsol": -2.02}, {"member": "α-cristobalite SiO₂(101) with 4.9 single silanols per nm²", "note": "4f7/2 of Hf in HfF4, bonded to 4 F, and to 2 O of the surface; counted from free HfF4's Hf bonded to 4 F; its sort is unchecked against measurements", "r²SCAN": -1.57, "HSE06": -1.59, "PBEsol": -1.63}, {"member": "amorphous SiO₂ with 4.1 Si–CH₃ per nm²", "note": "4f7/2 of Hf in HfF4, bonded to 4 F, and to 2 O of the surface; counted from free HfF4's Hf bonded to 4 F; its sort is unchecked against measurements", "r²SCAN": -2.84, "HSE06": -2.86, "PBEsol": -2.91}, {"member": "α-cristobalite SiO₂(101) with 2.4 OSiMe₃ and 2.4 OH per nm²", "note": "4f7/2 of Hf in HfF4, bonded to 4 F, and to O of the surface; counted from free HfF4's Hf bonded to 4 F; its sort is unchecked against measurements", "r²SCAN": -2.17, "HSE06": -2.18, "PBEsol": -2.26}], "agreement": {"margin": 0.1, "all methods": {"on_each_member's_sign": {"agree": 16, "disagree": 0}, "on_each_pair's_order": {"agree": 109, "disagree": 0, "too_close_to_tell": 11}}, "PBEsol against r²SCAN": {"on_each_member's_sign": {"agree": 16, "disagree": 0}, "on_each_pair's_order": {"agree": 109, "disagree": 0, "too_close_to_tell": 11}, "mean_difference": 0.0663, "mean_absolute_difference_as_percent_of_the_mean_size": 3.4, "mean_absolute_difference_in_changes_between_members_as_percent_of_their_mean_size": 11.8}, "RPBE against r²SCAN": {"on_each_member's_sign": {"agree": 9, "disagree": 0}, "on_each_pair's_order": {"agree": 35, "disagree": 0, "too_close_to_tell": 1}, "mean_difference": 0.0556, "mean_absolute_difference_as_percent_of_the_mean_size": 1.4, "mean_absolute_difference_in_changes_between_members_as_percent_of_their_mean_size": 5.8}, "HSE06 against r²SCAN": {"on_each_member's_sign": {"agree": 7, "disagree": 0}, "on_each_pair's_order": {"agree": 20, "disagree": 0, "too_close_to_tell": 1}, "mean_difference": -0.0286, "mean_absolute_difference_as_percent_of_the_mean_size": 1.0, "mean_absolute_difference_in_changes_between_members_as_percent_of_their_mean_size": 1.7}}}, {"quantity": "F 1s binding energy from the Fermi level, in eV", "methods_and_checks": ["Plane-wave PAW DFT in VASP 6.6.1, as the difference of total energies with and without a core hole, corrected on a surface for the hole's periodic images. Each functional takes the same structure, which r²SCAN+rVV10 in our DFT code relaxed, mostly from a learned potential's proposal. Each element's binding energies are tied to one measured line, so the functionals' agreement on their size shows little, and it's their changes between members that test them. The runs have a frozen core, and on our test molecules r²SCAN's 2p shifts of Al, Si, P and S were on average 6 to 7% larger than all-electron PySCF's, by up to 0.6 eV, and some metals' were off by as large a share or more. A small shift whose initial- and final-state parts nearly cancel can be off by a larger one. A member with unlike atoms of an element gives the sort that its note names. Unless the quantity names an element, that atom can be of another element from one member to the next, as the one that binds comes first. Outside metals each face has its own zero, its vacuum level, so a change of binding energy between faces includes that of their potentials, and spectra wouldn't show it as it stands. Members can differ in their site and coverage, and their own records have the known errors."], "members": [{"member": "bare Cu(111)", "note": "1s of F in HfF4, bonded to Hf, and to Cu of the surface; its sort is unchecked against measurements", "r²SCAN": 684.13, "RPBE": 684.11, "PBEsol": 684.15}, {"member": "bare Co(0001)", "note": "1s of F in HfF4, bonded to Hf, and to Co of the surface; its sort is unchecked against measurements", "r²SCAN": 684.09, "RPBE": 684.08, "PBEsol": 684.14}, {"member": "bare Ru(0001)", "note": "1s of F in HfF4, bonded to Hf, and to Ru of the surface; its sort is unchecked against measurements", "r²SCAN": 684.05, "RPBE": 683.99, "PBEsol": 684.06}, {"member": "Ru(0001), with a quarter layer of O in hcp hollows (2×2)", "note": "1s of F in HfF4, bonded to Hf, and to Ru of the surface; its sort is unchecked against measurements", "r²SCAN": 684.03, "RPBE": 683.97, "PBEsol": 684.03}, {"member": "bare Mo(110)", "note": "1s of F in HfF4, bonded to Hf, and to Mo of the surface; its sort is unchecked against measurements", "r²SCAN": 684.77, "RPBE": 684.7, "PBEsol": 684.79}, {"member": "Mo(110), with half a layer of O in threefold hollows (2×1)", "note": "1s of F in HfF4, bonded to Hf, and to Mo of the surface; its sort is unchecked against measurements", "r²SCAN": 684.6, "RPBE": 684.51, "PBEsol": 684.56}, {"member": "bare W(110)", "note": "1s of F in HfF4, bonded to Hf, and to W of the surface; its sort is unchecked against measurements", "r²SCAN": 684.83, "RPBE": 684.8, "PBEsol": 684.9}, {"member": "bare TiN(100)", "note": "1s of F in HfF4, bonded to Hf, and to Ti of the surface; its sort is unchecked against measurements", "r²SCAN": 685.9, "RPBE": 685.7, "PBEsol": 685.75}, {"member": "TiN(111), with a full layer of O in the places of the next N, and H on one O in three", "note": "1s of F in HfF4, bonded to Hf; the mean of 1 at 685.33 and 3 at 686.09 in r²SCAN; its own record has a doubt; its sort is unchecked against measurements. With a hole in every cell the work function is under 2 eV, so the species probably draws too many electrons.", "r²SCAN": 685.9, "RPBE": 685.79, "PBEsol": 685.84}], "agreement": {"margin": 0.1, "all methods": {"on_each_member's_sign": {"agree": 9, "disagree": 0}, "on_each_pair's_order": {"agree": 28, "disagree": 0, "too_close_to_tell": 8}}, "RPBE against r²SCAN": {"on_each_member's_sign": {"agree": 9, "disagree": 0}, "on_each_pair's_order": {"agree": 28, "disagree": 0, "too_close_to_tell": 8}, "mean_difference": -0.0722, "mean_absolute_difference_as_percent_of_the_mean_size": 0.0, "mean_absolute_difference_in_changes_between_members_as_percent_of_their_mean_size": 7.7}, "PBEsol against r²SCAN": {"on_each_member's_sign": {"agree": 9, "disagree": 0}, "on_each_pair's_order": {"agree": 28, "disagree": 0, "too_close_to_tell": 8}, "mean_difference": -0.00889, "mean_absolute_difference_as_percent_of_the_mean_size": 0.0, "mean_absolute_difference_in_changes_between_members_as_percent_of_their_mean_size": 8.9}}}, {"quantity": "shift from free HfF4's F bonded to Hf, in eV", "methods_and_checks": ["Plane-wave PAW DFT in VASP 6.6.1, as the difference of total energies with and without a core hole, corrected on a surface for the hole's periodic images. Each functional takes the same structure, which r²SCAN+rVV10 in our DFT code relaxed, mostly from a learned potential's proposal. Each element's binding energies are tied to one measured line, so the functionals' agreement on their size shows little, and it's their changes between members that test them. The runs have a frozen core, and on our test molecules r²SCAN's 2p shifts of Al, Si, P and S were on average 6 to 7% larger than all-electron PySCF's, by up to 0.6 eV, and some metals' were off by as large a share or more. A small shift whose initial- and final-state parts nearly cancel can be off by a larger one. A member with unlike atoms of an element gives the sort that its note names. Unless the quantity names an element, that atom can be of another element from one member to the next, as the one that binds comes first. Outside metals each face has its own zero, its vacuum level, so a change of binding energy between faces includes that of their potentials, and spectra wouldn't show it as it stands. Members can differ in their site and coverage, and their own records have the known errors."], "members": [{"member": "bare Cu(111)", "note": "1s of F in HfF4, bonded to Hf, and to Cu of the surface; counted from free HfF4's F bonded to Hf; its sort is unchecked against measurements", "r²SCAN": -3.61, "RPBE": -3.7, "PBEsol": -3.55}, {"member": "bare Co(0001)", "note": "1s of F in HfF4, bonded to Hf, and to Co of the surface; counted from free HfF4's F bonded to Hf; its sort is unchecked against measurements", "r²SCAN": -3.5, "RPBE": -3.56, "PBEsol": -3.38}, {"member": "bare Ru(0001)", "note": "1s of F in HfF4, bonded to Hf, and to Ru of the surface; counted from free HfF4's F bonded to Hf; its sort is unchecked against measurements", "r²SCAN": -3.5, "RPBE": -3.57, "PBEsol": -3.39}, {"member": "Ru(0001), with a quarter layer of O in hcp hollows (2×2)", "note": "1s of F in HfF4, bonded to Hf, and to Ru of the surface; counted from free HfF4's F bonded to Hf; its sort is unchecked against measurements", "r²SCAN": -3.36, "RPBE": -3.43, "PBEsol": -3.29}, {"member": "bare Mo(110)", "note": "1s of F in HfF4, bonded to Hf, and to Mo of the surface; counted from free HfF4's F bonded to Hf; its sort is unchecked against measurements", "r²SCAN": -3.19, "RPBE": -3.27, "PBEsol": -3.08}, {"member": "Mo(110), with half a layer of O in threefold hollows (2×1)", "note": "1s of F in HfF4, bonded to Hf, and to Mo of the surface; counted from free HfF4's F bonded to Hf; its sort is unchecked against measurements", "r²SCAN": -2.91, "RPBE": -3.01, "PBEsol": -2.9}, {"member": "bare W(110)", "note": "1s of F in HfF4, bonded to Hf, and to W of the surface; counted from free HfF4's F bonded to Hf; its sort is unchecked against measurements", "r²SCAN": -2.85, "RPBE": -2.94, "PBEsol": -2.8}, {"member": "bare TiN(100)", "note": "1s of F in HfF4, bonded to Hf, and to Ti of the surface; counted from free HfF4's F bonded to Hf; its sort is unchecked against measurements", "r²SCAN": -3.99, "RPBE": -4.1, "PBEsol": -3.96}, {"member": "TiN(111), with a full layer of O in the places of the next N, and H on one O in three", "note": "1s of F in HfF4, bonded to Hf; the mean of 1 at -3.78 and 3 at -3.03 in r²SCAN; counted from free HfF4's F bonded to Hf; its own record has a doubt; its sort is unchecked against measurements. With a hole in every cell the work function is under 2 eV, so the species probably draws too many electrons.", "r²SCAN": -3.22, "RPBE": -3.28, "PBEsol": -3.22}, {"member": "β-Si₃N₄(0001) with 6.0 NH₂ and 6.0 NH per nm²", "note": "1s of F in HfF4, bonded to Hf; the mean of 2 at -3.79 and 2 at -2.97 in r²SCAN; counted from free HfF4's F bonded to Hf; its sort is unchecked against measurements", "r²SCAN": -3.38, "HSE06": -3.44, "PBEsol": -3.42}, {"member": "hydroxylated α-Al₂O₃(0001), with 15.3 bridging OH per nm²", "note": "1s of F in HfF4, bonded to Hf; the mean of 1 at -5.08 and 3 at -4.37 in r²SCAN; counted from free HfF4's F bonded to Hf; its sort is unchecked against measurements", "r²SCAN": -4.55, "HSE06": -4.64, "PBEsol": -4.52}, {"member": "hydroxylated monoclinic HfO₂(-111), with 2.3 terminal OH and 2.3 bridging OH per nm²", "note": "1s of F in HfF4, bonded to Hf, and to Hf of the surface; counted from free HfF4's F bonded to Hf; its sort is unchecked against measurements", "r²SCAN": -2.05, "HSE06": -2.08, "PBEsol": -2.12}, {"member": "amorphous SiO₂ with 4.1 OH per nm²", "note": "1s of F in HfF4, bonded to Hf; counted from free HfF4's F bonded to Hf; its sort is unchecked against measurements", "r²SCAN": -2.02, "HSE06": -2.06, "PBEsol": -2.06}, {"member": "α-cristobalite SiO₂(101) with 4.9 single silanols per nm²", "note": "1s of F in HfF4, bonded to Hf; counted from free HfF4's F bonded to Hf; its sort is unchecked against measurements", "r²SCAN": -1.65, "HSE06": -1.69, "PBEsol": -1.66}, {"member": "amorphous SiO₂ with 4.1 Si–CH₃ per nm²", "note": "1s of F in HfF4, bonded to Hf; the mean of 2 at -3.30 and 2 at -2.79 in r²SCAN; counted from free HfF4's F bonded to Hf; its sort is unchecked against measurements", "r²SCAN": -3.05, "HSE06": -3.09, "PBEsol": -3.08}, {"member": "α-cristobalite SiO₂(101) with 2.4 OSiMe₃ and 2.4 OH per nm²", "note": "1s of F in HfF4, bonded to Hf; counted from free HfF4's F bonded to Hf; its sort is unchecked against measurements", "r²SCAN": -2.43, "HSE06": -2.46, "PBEsol": -2.46}], "agreement": {"margin": 0.1, "all methods": {"on_each_member's_sign": {"agree": 16, "disagree": 0}, "on_each_pair's_order": {"agree": 109, "disagree": 0, "too_close_to_tell": 11}}, "PBEsol against r²SCAN": {"on_each_member's_sign": {"agree": 16, "disagree": 0}, "on_each_pair's_order": {"agree": 109, "disagree": 0, "too_close_to_tell": 11}, "mean_difference": 0.0231, "mean_absolute_difference_as_percent_of_the_mean_size": 1.6, "mean_absolute_difference_in_changes_between_members_as_percent_of_their_mean_size": 8.1}, "RPBE against r²SCAN": {"on_each_member's_sign": {"agree": 9, "disagree": 0}, "on_each_pair's_order": {"agree": 33, "disagree": 0, "too_close_to_tell": 3}, "mean_difference": -0.0811, "mean_absolute_difference_as_percent_of_the_mean_size": 2.4, "mean_absolute_difference_in_changes_between_members_as_percent_of_their_mean_size": 5.0}, "HSE06 against r²SCAN": {"on_each_member's_sign": {"agree": 7, "disagree": 0}, "on_each_pair's_order": {"agree": 20, "disagree": 0, "too_close_to_tell": 1}, "mean_difference": -0.0471, "mean_absolute_difference_as_percent_of_the_mean_size": 1.7, "mean_absolute_difference_in_changes_between_members_as_percent_of_their_mean_size": 1.9}}}, {"quantity": "shift from the substrate's own line, of a surface atom that the species has changed, in eV", "methods_and_checks": ["Plane-wave PAW DFT in VASP 6.6.1, as the difference of total energies with and without a core hole, corrected on a surface for the hole's periodic images. Each functional takes the same structure, which r²SCAN+rVV10 in our DFT code relaxed, mostly from a learned potential's proposal. Each element's binding energies are tied to one measured line, so the functionals' agreement on their size shows little, and it's their changes between members that test them. The runs have a frozen core, and on our test molecules r²SCAN's 2p shifts of Al, Si, P and S were on average 6 to 7% larger than all-electron PySCF's, by up to 0.6 eV, and some metals' were off by as large a share or more. A small shift whose initial- and final-state parts nearly cancel can be off by a larger one. A member with unlike atoms of an element gives the sort that its note names. Unless the quantity names an element, that atom can be of another element from one member to the next, as the one that binds comes first. Outside metals each face has its own zero, its vacuum level, so a change of binding energy between faces includes that of their potentials, and spectra wouldn't show it as it stands. Members can differ in their site and coverage, and their own records have the known errors."], "members": [{"member": "bare Cu(111)", "note": "2p3/2 of surface Cu bonded to 9 Cu, and to F of the species; its sort is unchecked against measurements", "r²SCAN": -0.42, "RPBE": -0.43, "PBEsol": -0.42}, {"member": "bare Co(0001)", "note": "2p3/2 of surface Co bonded to 9 Co, and to F of the species; its own record has a doubt; its sort is unchecked against measurements", "r²SCAN": -0.09, "RPBE": -0.13, "PBEsol": -0.13}, {"member": "bare Ru(0001)", "note": "3d5/2 of surface Ru bonded to 9 Ru, and to F of the species; its sort is unchecked against measurements", "r²SCAN": -0.17, "RPBE": -0.18, "PBEsol": -0.15}, {"member": "Ru(0001), with a quarter layer of O in hcp hollows (2×2)", "note": "3d5/2 of surface Ru bonded to 9 Ru, and to F of the species; its sort is unchecked against measurements", "r²SCAN": -0.35, "RPBE": -0.33, "PBEsol": -0.3}, {"member": "bare Mo(110)", "note": "3d5/2 of surface Mo bonded to 10 Mo, and to F of the species; its sort is unchecked against measurements", "r²SCAN": 0.09, "RPBE": 0.05, "PBEsol": 0.06}, {"member": "Mo(110), with half a layer of O in threefold hollows (2×1)", "note": "3d5/2 of surface Mo bonded to O and 10 Mo, and to F of the species; its sort is unchecked against measurements", "r²SCAN": 0.24, "RPBE": 0.19, "PBEsol": 0.2}, {"member": "bare W(110)", "note": "4f7/2 of surface W bonded to 10 W, and to F of the species; its sort is unchecked against measurements", "r²SCAN": 0.12, "RPBE": 0.11, "PBEsol": 0.12}, {"member": "bare TiN(100)", "note": "2p3/2 of surface Ti bonded to 5 N, and to F of the species; its sort is unchecked against measurements", "r²SCAN": 0.07, "RPBE": 0.05, "PBEsol": 0.05}, {"member": "β-Si₃N₄(0001) with 6.0 NH₂ and 6.0 NH per nm²", "note": "1s of surface N bonded to 2 H and Si, and to Hf of the species; its sort is unchecked against measurements", "r²SCAN": 2.81, "HSE06": 2.86, "PBEsol": 2.62}, {"member": "hydroxylated α-Al₂O₃(0001), with 15.3 bridging OH per nm²", "note": "1s of surface O bonded to H and 2 Al, and to Hf of the species; its sort is unchecked against measurements", "r²SCAN": 1.71, "HSE06": 1.74, "PBEsol": 1.57}, {"member": "hydroxylated monoclinic HfO₂(-111), with 2.3 terminal OH and 2.3 bridging OH per nm²", "note": "4f7/2 of surface Hf bonded to 6 O, and to F of the species; its sort is unchecked against measurements", "r²SCAN": 0.26, "HSE06": 0.28, "PBEsol": 0.25}, {"member": "amorphous SiO₂ with 4.1 OH per nm²", "note": "1s of surface O bonded to H and Si, and to Hf of the species; the mean of 1 at 0.51 and 1 at 1.52 in r²SCAN; its sort is unchecked against measurements", "r²SCAN": 1.01, "HSE06": 1.06, "PBEsol": 0.96}, {"member": "α-cristobalite SiO₂(101) with 4.9 single silanols per nm²", "note": "1s of surface O bonded to H and Si, and to Hf of the species; its sort is unchecked against measurements", "r²SCAN": 1.73, "HSE06": 1.75, "PBEsol": 1.66}, {"member": "amorphous SiO₂ with 4.1 Si–CH₃ per nm²", "note": "1s of surface O bonded to 2 Si, and to Hf of the species; its sort is unchecked against measurements", "r²SCAN": 0.29, "HSE06": 0.33, "PBEsol": 0.28}, {"member": "α-cristobalite SiO₂(101) with 2.4 OSiMe₃ and 2.4 OH per nm²", "note": "1s of surface O bonded to H and Si, and to Hf of the species; its sort is unchecked against measurements", "r²SCAN": 1.81, "HSE06": 1.85, "PBEsol": 1.72}], "agreement": {"margin": 0.1, "all methods": {"on_each_member's_sign": {"agree": 12, "disagree": 0, "too_close_to_tell": 3}, "on_each_pair's_order": {"agree": 93, "disagree": 0, "too_close_to_tell": 12}}, "PBEsol against r²SCAN": {"on_each_member's_sign": {"agree": 12, "disagree": 0, "too_close_to_tell": 3}, "on_each_pair's_order": {"agree": 93, "disagree": 0, "too_close_to_tell": 12}, "mean_difference": -0.0413, "mean_absolute_difference_as_percent_of_the_mean_size": 6.8, "mean_absolute_difference_in_changes_between_members_as_percent_of_their_mean_size": 6.4}, "RPBE against r²SCAN": {"on_each_member's_sign": {"agree": 5, "disagree": 0, "too_close_to_tell": 3}, "on_each_pair's_order": {"agree": 22, "disagree": 0, "too_close_to_tell": 6}, "mean_difference": -0.02, "mean_absolute_difference_as_percent_of_the_mean_size": 12.9, "mean_absolute_difference_in_changes_between_members_as_percent_of_their_mean_size": 9.4}, "HSE06 against r²SCAN": {"on_each_member's_sign": {"agree": 7, "disagree": 0}, "on_each_pair's_order": {"agree": 17, "disagree": 0, "too_close_to_tell": 4}, "mean_difference": 0.0357, "mean_absolute_difference_as_percent_of_the_mean_size": 2.6, "mean_absolute_difference_in_changes_between_members_as_percent_of_their_mean_size": 1.4}}}, {"quantity": "Hf 4f7/2 binding energy from the clean face's vacuum level, in eV", "methods_and_checks": ["Plane-wave PAW DFT in VASP 6.6.1, as the difference of total energies with and without a core hole, corrected on a surface for the hole's periodic images. Each functional takes the same structure, which r²SCAN+rVV10 in our DFT code relaxed, mostly from a learned potential's proposal. Each element's binding energies are tied to one measured line, so the functionals' agreement on their size shows little, and it's their changes between members that test them. The runs have a frozen core, and on our test molecules r²SCAN's 2p shifts of Al, Si, P and S were on average 6 to 7% larger than all-electron PySCF's, by up to 0.6 eV, and some metals' were off by as large a share or more. A small shift whose initial- and final-state parts nearly cancel can be off by a larger one. A member with unlike atoms of an element gives the sort that its note names. Unless the quantity names an element, that atom can be of another element from one member to the next, as the one that binds comes first. Outside metals each face has its own zero, its vacuum level, so a change of binding energy between faces includes that of their potentials, and spectra wouldn't show it as it stands. Members can differ in their site and coverage, and their own records have the known errors."], "members": [{"member": "β-Si₃N₄(0001) with 6.0 NH₂ and 6.0 NH per nm²", "note": "4f7/2 of Hf in HfF4, bonded to 4 F, and to N of the surface; its own record has a doubt; its sort is unchecked against measurements. Its energy was slow to settle, probably as electrons drifted into a level that the hole pulls down, so every functional's value may include some or all of that transfer.", "r²SCAN": 21.62, "HSE06": 21.66, "PBEsol": 21.21}, {"member": "hydroxylated α-Al₂O₃(0001), with 15.3 bridging OH per nm²", "note": "4f7/2 of Hf in HfF4, bonded to 4 F, and to 3 O of the surface; its sort is unchecked against measurements", "r²SCAN": 20.85, "HSE06": 20.85, "PBEsol": 20.45}, {"member": "hydroxylated monoclinic HfO₂(-111), with 2.3 terminal OH and 2.3 bridging OH per nm²", "note": "4f7/2 of Hf in HfF4, bonded to 4 F, and to 2 O of the surface; its sort is unchecked against measurements", "r²SCAN": 22.31, "HSE06": 22.35, "PBEsol": 21.91}, {"member": "amorphous SiO₂ with 4.1 OH per nm²", "note": "4f7/2 of Hf in HfF4, bonded to 4 F, and to 2 O of the surface; its sort is unchecked against measurements", "r²SCAN": 23.27, "HSE06": 23.32, "PBEsol": 22.84}, {"member": "α-cristobalite SiO₂(101) with 4.9 single silanols per nm²", "note": "4f7/2 of Hf in HfF4, bonded to 4 F, and to 2 O of the surface; its sort is unchecked against measurements", "r²SCAN": 23.64, "HSE06": 23.69, "PBEsol": 23.22}, {"member": "amorphous SiO₂ with 4.1 Si–CH₃ per nm²", "note": "4f7/2 of Hf in HfF4, bonded to 4 F, and to 2 O of the surface; its sort is unchecked against measurements", "r²SCAN": 22.37, "HSE06": 22.42, "PBEsol": 21.94}, {"member": "α-cristobalite SiO₂(101) with 2.4 OSiMe₃ and 2.4 OH per nm²", "note": "4f7/2 of Hf in HfF4, bonded to 4 F, and to O of the surface; its sort is unchecked against measurements", "r²SCAN": 23.04, "HSE06": 23.1, "PBEsol": 22.6}], "agreement": {"margin": 0.1, "all methods": {"on_each_member's_sign": {"agree": 7, "disagree": 0}, "on_each_pair's_order": {"agree": 20, "disagree": 0, "too_close_to_tell": 1}}, "HSE06 against r²SCAN": {"on_each_member's_sign": {"agree": 7, "disagree": 0}, "on_each_pair's_order": {"agree": 20, "disagree": 0, "too_close_to_tell": 1}, "mean_difference": 0.0414, "mean_absolute_difference_as_percent_of_the_mean_size": 0.2, "mean_absolute_difference_in_changes_between_members_as_percent_of_their_mean_size": 1.7}, "PBEsol against r²SCAN": {"on_each_member's_sign": {"agree": 7, "disagree": 0}, "on_each_pair's_order": {"agree": 20, "disagree": 0, "too_close_to_tell": 1}, "mean_difference": -0.419, "mean_absolute_difference_as_percent_of_the_mean_size": 1.9, "mean_absolute_difference_in_changes_between_members_as_percent_of_their_mean_size": 1.6}}}, {"quantity": "F 1s binding energy from the clean face's vacuum level, in eV", "methods_and_checks": ["Plane-wave PAW DFT in VASP 6.6.1, as the difference of total energies with and without a core hole, corrected on a surface for the hole's periodic images. Each functional takes the same structure, which r²SCAN+rVV10 in our DFT code relaxed, mostly from a learned potential's proposal. Each element's binding energies are tied to one measured line, so the functionals' agreement on their size shows little, and it's their changes between members that test them. The runs have a frozen core, and on our test molecules r²SCAN's 2p shifts of Al, Si, P and S were on average 6 to 7% larger than all-electron PySCF's, by up to 0.6 eV, and some metals' were off by as large a share or more. A small shift whose initial- and final-state parts nearly cancel can be off by a larger one. A member with unlike atoms of an element gives the sort that its note names. Unless the quantity names an element, that atom can be of another element from one member to the next, as the one that binds comes first. Outside metals each face has its own zero, its vacuum level, so a change of binding energy between faces includes that of their potentials, and spectra wouldn't show it as it stands. Members can differ in their site and coverage, and their own records have the known errors."], "members": [{"member": "β-Si₃N₄(0001) with 6.0 NH₂ and 6.0 NH per nm²", "note": "1s of F in HfF4, bonded to Hf; the mean of 2 at 688.81 and 2 at 689.62 in r²SCAN; its sort is unchecked against measurements", "r²SCAN": 689.22, "HSE06": 689.16, "PBEsol": 689.2}, {"member": "hydroxylated α-Al₂O₃(0001), with 15.3 bridging OH per nm²", "note": "1s of F in HfF4, bonded to Hf; the mean of 1 at 687.51 and 3 at 688.23 in r²SCAN; its sort is unchecked against measurements", "r²SCAN": 688.05, "HSE06": 687.95, "PBEsol": 688.1}, {"member": "hydroxylated monoclinic HfO₂(-111), with 2.3 terminal OH and 2.3 bridging OH per nm²", "note": "1s of F in HfF4, bonded to Hf, and to Hf of the surface; its sort is unchecked against measurements", "r²SCAN": 690.55, "HSE06": 690.51, "PBEsol": 690.5}, {"member": "amorphous SiO₂ with 4.1 OH per nm²", "note": "1s of F in HfF4, bonded to Hf; its sort is unchecked against measurements", "r²SCAN": 690.57, "HSE06": 690.54, "PBEsol": 690.56}, {"member": "α-cristobalite SiO₂(101) with 4.9 single silanols per nm²", "note": "1s of F in HfF4, bonded to Hf; its sort is unchecked against measurements", "r²SCAN": 690.95, "HSE06": 690.91, "PBEsol": 690.96}, {"member": "amorphous SiO₂ with 4.1 Si–CH₃ per nm²", "note": "1s of F in HfF4, bonded to Hf; the mean of 2 at 689.29 and 2 at 689.80 in r²SCAN; its sort is unchecked against measurements", "r²SCAN": 689.55, "HSE06": 689.51, "PBEsol": 689.54}, {"member": "α-cristobalite SiO₂(101) with 2.4 OSiMe₃ and 2.4 OH per nm²", "note": "1s of F in HfF4, bonded to Hf; its sort is unchecked against measurements", "r²SCAN": 690.17, "HSE06": 690.14, "PBEsol": 690.16}], "agreement": {"margin": 0.1, "all methods": {"on_each_member's_sign": {"agree": 7, "disagree": 0}, "on_each_pair's_order": {"agree": 20, "disagree": 0, "too_close_to_tell": 1}}, "HSE06 against r²SCAN": {"on_each_member's_sign": {"agree": 7, "disagree": 0}, "on_each_pair's_order": {"agree": 20, "disagree": 0, "too_close_to_tell": 1}, "mean_difference": -0.0486, "mean_absolute_difference_as_percent_of_the_mean_size": 0.0, "mean_absolute_difference_in_changes_between_members_as_percent_of_their_mean_size": 2.2}, "PBEsol against r²SCAN": {"on_each_member's_sign": {"agree": 7, "disagree": 0}, "on_each_pair's_order": {"agree": 20, "disagree": 0, "too_close_to_tell": 1}, "mean_difference": -0.00571, "mean_absolute_difference_as_percent_of_the_mean_size": 0.0, "mean_absolute_difference_in_changes_between_members_as_percent_of_their_mean_size": 2.9}}}]}